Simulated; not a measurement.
{"step": "Ir(EtCp)(cod)* + H* → Ir(cod)* + EtCpH*", "abbreviations": {"EtCpH": "1-ethylcyclopentadiene, C7H10", "EtCp": "ethylcyclopentadienyl, C7H9", "cod": "1,5-cyclooctadiene, C8H12"}, "face": "Ir(211)", "about": "Part of a network of reactions for the thermal atomic layer deposition of Ir on itself. The slab was cut from the crystal at rev-vdW-DF2's lattice (a = 3.859 Å), and is 8.5 Å thick, with its lowest 50% of atoms held. It has (111) terraces three atoms wide, between (100) steps. In rev-vdW-DF2's tests of this slab with Cl, CO and an adatom, a finer k-mesh than the energies' moved an energy of adsorption by up to 0.008 eV (0.4%), a wider cell (where the site was the same) by 0.009 eV (0.5%), and more held layers by 0.02 eV (1.2%), where the percentages are of those energies' mean size.", "method": "Plane-wave PAW DFT in our DFT code. rev-vdW-DF2 made the structures and vibrations, from starts that learned potentials proposed, and r²SCAN+rVV10, optB88-vdW and RPBE are single points on those structures. optB88-vdW is close kin to rev-vdW-DF2, so their agreement shows little, and RPBE has no dispersion, so it binds large fragments too weakly. A star marks what is adsorbed. Each fragment is alone in its cell on a clean face, where a film that grows is crowded and rough. Energies are electronic, with no zero-point energy unless they say so. The slab is Ir120, with its lowest 60 atoms held, in a cell of 1.82 nm² by 30 Å, with a dipole correction. Its k-mesh is 2×2 shifted for structures and 2×2 shifted for energies, which are extrapolated from a Gaussian smearing of 0.2 eV. Each energy had a search for lower electronic states. rev-vdW-DF2's also tested for a magnet, and the other methods have spin only where it found one. Wavenumbers are with the slab held still, so by the reduced mass the stretch of a bond to one of its atoms is too low, by up to about half where that atom is much the lighter. Reactants and products are each at their lowest found, and apart, from runs that aren't among those timed here. For a metal complex that any cycle doses, a whole silane, H2, O2, O3 and N2O, that is only among the forms in which it lands from the gas. Atoms count as bonded within 1.22 times the sum of their covalent radii plus 0.1 Å, and hollows of different stacking aren't told apart.", "search": "The learned potential PET-MAD began 64 scans, and refined the lowest. Another learned potential climbed from 32 copies of the lowest tops. A second search began from a low pose of Ir(EtCp)(cod)* that DFT had relaxed. DFT tried 2 of the lowest paths, and a lower one may exist. Moves between sites and conformers are taken to be faster than the step. One calculator jumped between all these structures, which is the likely cause of any warning on its trajectory's energy.", "known_errors": ["Against 15 barriers of small molecules on Ru, Rh, Ir and NiAl, derived from measurements (three are those of functionals that match molecular beams, one of them RPBE), the mean absolute error was 0.41 eV (46% of the mean size) in rev-vdW-DF2, 0.50 (55%) in r²SCAN+rVV10, 0.35 (39%) in optB88-vdW and 0.16 (18%) in RPBE. On average rev-vdW-DF2 put the 7 from the gas 0.56 eV (77%) too low, the 5 splittings on the surface 0.29 eV (31%) too low and the 3 recombinations 0.28 eV (22%) too high. In rev-vdW-DF2, 29 differences between them of over 0.2 eV (0.87 on average) were 58% off, and 86% had the right sign. So rev-vdW-DF2 missed our pass mark (0.2 eV and 25%, with differences under 50% off and 85% right in sign). RPBE met it. Trends between faces are barely tested. No measured case had a halogen, a precursor or a large ligand, or was on Mo or a silicide.", "In all 26 whole reactions that were checked against tabulated enthalpies (of metal halides, carbonyls and RuO₄), all four methods put the way from the gaseous precursor to the film too far uphill, by a mean 1.6 to 1.9 eV a molecule (47% to 57% of the mean size). Their spread doesn't show this error, and how it's shared among the steps is unknown.", "A random 162 steps were searched again on PET-MAD alone, about three times as hard and from another seed. In rev-vdW-DF2 its top was over 0.1 eV lower (about 14% of a typical barrier) in 24, and that much higher in 11. Only 10 of the lower ones were converged saddles that lead to the products, and those were at most 0.5 eV lower.", "As a test of the program alone, VASP made r²SCAN+rVV10 single points on the same structures for 1099 steps of smaller fragments without spin. Its barriers differed from our DFT code's by a mean 0.004 eV (0.6% of their mean size), and by at most 0.03."], "outcome": "The top is a saddle that was converged on DFT's forces, with a negative curvature along its mode. DFT relaxations from its two sides gave the structures before and after it. Those could stop at 0.05 eV/Å, so either may be a shelf and no true minimum. It's the highest point of a path of several stages, not all of which DFT followed.", "top_above_the_reactants_eV": {"rev-vdW-DF2": 1.46, "r²SCAN+rVV10": 1.56, "optB88-vdW": 1.47, "RPBE": 1.43, "range": "0.13 eV, 9% of their mean size (0.10 eV without RPBE)"}, "reaction_energy_eV": {"rev-vdW-DF2": -1.35, "r²SCAN+rVV10": -1.3, "optB88-vdW": -1.52, "RPBE": -2.36, "range": "1.06 eV, 65% of their mean size (0.22 eV without RPBE)", "signs": "agree"}, "rates": {"about": "By transition-state theory, at kT/h over the highest in free energy of the top and the two sides, with no tunnelling, diffusion or count of equivalent paths. Where two fragments meet, a constant is per site, and is to be multiplied by both coverages. The adsorbate's atoms vibrate harmonically on a rigid slab, with imaginary modes and those under 50 cm⁻¹ raised to that, which understates the entropy of what is loosely bound.", "°C": [200, 300, 400], "forward": {"rev-vdW-DF2_zero_point_change_to_the_top_eV": -0.04, "rev-vdW-DF2_prefactor_over_the_top_at_300_°C_per_s": "1.5e+13", "log10_rate_constant_per_s": {"rev-vdW-DF2": [-2.1, 0.6, 2.6], "r²SCAN+rVV10": [-3.2, -0.3, 1.8], "optB88-vdW": [-2.1, 0.6, 2.5], "RPBE": [-1.7, 0.9, 2.8], "range": [1.5, 1.2, 1.0], "range_without_RPBE": [1.1, 0.9, 0.8]}}, "backward": {"rev-vdW-DF2_zero_point_change_to_the_top_eV": -0.22, "rev-vdW-DF2_prefactor_over_the_top_at_300_°C_per_s": "2.6e+11", "log10_rate_constant_per_s": {"rev-vdW-DF2": [-16.3, -11.4, -8.0], "r²SCAN+rVV10": [-16.9, -11.9, -8.4], "optB88-vdW": [-18.1, -13.0, -9.3], "RPBE": [-26.6, -20.0, -15.3], "range": [10.3, 8.6, 7.3], "range_without_RPBE": [1.8, 1.6, 1.3]}}}, "in_rev-vdW-DF2": {"apart": {"Ir(EtCp)(cod)*": "Ir to 5 Ir; C to 1 Ir (×5)", "H*": "H to 2 Ir", "Ir(cod)*": "Ir to 5 Ir", "EtCpH*": "C to 1 Ir (×4)"}, "along_the_path": {"before": {"eV_against_the_top_on_the_structures_mesh": -1.16, "parting_Ir1–C14_Å": 2.15, "forming_C10–H38_Å": 3.0, "bonded": "Ir to 5 Ir; C to 1 Ir (×5); H to 2 Ir"}, "top": {"eV_against_the_top_on_the_structures_mesh": 0.0, "parting_Ir1–C14_Å": 2.15, "forming_C10–H38_Å": 1.46, "bonded": "Ir to 5 Ir; C to 1 Ir (×4); H to 1 Ir"}, "after": {"eV_against_the_top_on_the_structures_mesh": -0.74, "parting_Ir1–C14_Å": 2.15, "forming_C10–H38_Å": 1.11, "bonded": "Ir to 5 Ir; C to 1 Ir (×3); C to 2 Ir"}}, "at_the_top": {"bonds_to_the_slab_Å": {"Ir1–Ir(s)": [2.69, 2.71, 2.74, 2.76, 2.84], "C9–Ir(s)": [2.09], "C12–Ir(s)": [2.17], "C16–Ir(s)": [2.21], "C30–Ir(s)": [2.13], "H38–Ir(s)": [1.71]}, "own_bonds_Å": {"C2–C6": 1.52, "C6–C9": 1.53, "C9–C10": 1.5, "C10–C12": 1.51, "Ir1–C14": 2.15, "C12–C14": 1.53, "C9–C16": 1.5, "C14–C16": 1.51, "Ir1–C18": 2.21, "Ir1–C20": 2.21, "C18–C20": 1.42, "C20–C22": 1.52, "C22–C25": 1.54, "Ir1–C28": 2.22, "C25–C28": 1.53, "C28–C30": 1.49, "C30–C32": 1.51, "C18–C35": 1.51, "C32–C35": 1.54}, "bader_charge_e": -0.1, "bader_charges_e": {"Ir1": 0.31, "C2": 0.01, "C6": 0.06, "C9": -0.09, "C10": -0.09, "C12": -0.08, "C14": -0.08, "C16": -0.1, "C18": -0.1, "C20": -0.08, "C22": 0.05, "C25": 0.04, "C28": -0.09, "C30": -0.1, "C32": 0.04, "C35": 0.03}, "work_function_eV": {"clean": 5.53, "with_it": 4.35}, "d_band_centre_of_the_bonded_atoms_when_clean_eV": -2.12, "largest_move_of_a_slab_atom_Å": 0.15, "wavenumbers_cm-1": "836i 69 81 86 103 110 126 130 140 165 174 190 198 225 236 245 267 285 310 330 337 362 373 414 418 461 473 509 529 564 581 614 633 684 696 719 759 765 772 789 810 840 841 850 857 896 908 926 940 953 963 965 972 986 1000 1005 1007 1017 1041 1045 1059 1080 1085 1113 1146 1159 1169 1177 1182 1198 1214 1222 1232 1237 1255 1278 1288 1295 1298 1313 1318 1322 1328 1349 1389 1392 1411 1415 1431 1435 1441 1452 1650 2593 2698 2814 2854 2868 2879 2898 2906 2913 2924 2926 2939 2952 2953 2958 2960 2965 2979 3002 3010 3021", "structure_Å": "Ir1 0.00 0.00 0.98; C2 -0.15 -6.50 2.79; H3 -0.85 -7.03 2.08; H4 0.89 -6.68 2.47; H5 -0.30 -7.02 3.75; C6 -0.51 -5.03 2.89; H7 0.04 -4.58 3.74; H8 -1.58 -4.92 3.13; C9 -0.20 -4.16 1.66; C10 1.23 -4.10 1.22; H11 1.89 -4.86 1.68; C12 1.79 -2.70 1.30; H13 2.66 -2.65 1.97; C14 0.62 -1.86 1.85; H15 0.86 -1.61 2.90; C16 -0.61 -2.73 1.78; H17 -1.34 -2.59 2.59; C18 0.50 1.94 1.92; H19 1.25 2.42 1.26; C20 1.03 0.89 2.71; H21 2.10 0.68 2.58; C22 0.45 0.59 4.08; H23 0.36 1.55 4.63; H24 1.15 -0.03 4.66; C25 -0.92 -0.10 3.97; H26 -0.80 -1.17 4.22; H27 -1.63 0.30 4.71; C28 -1.55 -0.02 2.57; H29 -2.17 -0.91 2.43; C30 -2.40 1.15 2.21; H31 -3.47 0.98 2.46; C32 -1.94 2.47 2.79; H33 -2.68 3.26 2.55; H34 -1.94 2.38 3.89; C35 -0.56 2.95 2.30; H36 -0.71 3.58 1.40; H37 -0.11 3.62 3.05; H38 1.50 -4.97 0.08; Ir(s) -0.14 1.30 -1.37; Ir(s) 0.40 -1.37 -1.36; Ir(s) 2.30 0.37 -0.65; Ir(s) -1.78 -1.91 0.08; Ir(s) -2.40 0.90 0.09; Ir(s) -1.39 -4.58 -0.01; Ir(s) 2.82 -2.28 -0.57; Ir(s) 0.96 -4.07 -1.28"}}, "notes": ["Whatever has over nine atoms other than H is in a wider cell than the rest. Each energy is taken against its own cell's clean slab."], "doubts": ["Some of these results are doubtful; see the notes after them."], "notes_on_the_results": {"doubts": ["Ir(EtCp)(cod)* has a ring that lies on the slab, and holds its Ir by only one carbon, so it's well on the way to splitting."]}, "run_times": ["a search for a fragment's poses with the learned potential PET-MAD (157 atoms): 911 s on 16 vCPUs (AMD EPYC).", "a search for a step's saddles with the learned potential PET-MAD, 2 runs (158 atoms): 5,178 to 7,269 s each on 16 vCPUs (Intel Xeon).", "rev-vdW-DF2 search for a saddle and its ends in our DFT code, with the learned potential PET-MAD choosing the steps, 2 runs (158 atoms): 2,683 to 27,378 s each on 16 vCPUs (AMD EPYC).", "rev-vdW-DF2 relaxation of a slab in our DFT code (120 atoms): 117 s on 16 vCPUs (AMD EPYC).", "rev-vdW-DF2 single point on a slab in our DFT code, with a search for lower electronic states, 3 runs (120 to 158 atoms): 68 to 660 s each on 16 vCPUs (AMD EPYC).", "r²SCAN+rVV10 single point on a slab in our DFT code, with a search for lower electronic states, 2 runs (120 to 158 atoms): 256 to 508 s each on 16 vCPUs (AMD EPYC, Intel Xeon).", "optB88-vdW single point on a slab in our DFT code, with a search for lower electronic states, 2 runs (120 to 158 atoms): 85 to 333 s each on 16 vCPUs (AMD EPYC, Intel Xeon).", "RPBE single point on a slab in our DFT code, with a search for lower electronic states, 2 runs (120 to 158 atoms): 68 to 106 s each on 16 vCPUs (AMD EPYC).", "searches for saddles and their ends with a learned potential, and not DFT (158 atoms): 37 s on one shared H100.", "rev-vdW-DF2 relaxation of a held top in our DFT code, with the learned potential PET-MAD choosing the steps (158 atoms): 353 s on 16 vCPUs (AMD EPYC).", "rev-vdW-DF2 force constants of an adsorbate by finite differences in our DFT code, 7 runs (158 atoms): 1,717 to 3,920 s each on 16 vCPUs (AMD EPYC, Intel Xeon)."]}